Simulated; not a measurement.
{"formula": "Ti7NbN8", "space_group": "Fm-3m", "property": "a calculation that gave no result", "of": {"calculation": "a search for hops in a learned potential", "settings": {"ion": "N", "by": "interstitial"}}, "method": {"name": "a search for hops in a learned potential, for the crystal as relaxed in r²SCAN", "program": "UPET 0.3.1, and the DFT code"}, "structure": {"cell": {"a": 8.515}, "sites": [["Ti", "4a", 0, 0, 0], ["Ti", "24d", 0, 0.25, 0.25], ["Nb", "4b", 0.5, 0.5, 0.5], ["N", "8c", 0.25, 0.25, 0.25], ["N", "24e", 0.2461, 0, 0]], "relaxed_in": "r²SCAN", "starting_structure": "an ordered model of a disordered alloy, made by putting other elements into a structure from the Materials Project or the Crystallography Open Database and relaxing it with the learned potential PET-OMat"}, "ground_state": {"method": "r²SCAN", "program": "dft", "energy_above_hull_meV_per_atom": 27, "magnetic_order": "none"}, "notes_on_the_results": {"notes": ["No barrier is given for interstitial N, since the search in the learned potential failed to reach the saddle of a hop that may decide the barrier, and a second search, in PET-OMat, gave no sound path either. So DFT had no sound path to calculate. The search ran in the learned potential PET-MAD, in a supercell of 64 atoms that repeats every 8.5 Å, with the crystal's lattice held. The interstitial's forms were then relaxed again in a cell of 256 atoms (14.8 Å), whose energies are given. The interstitial can rest in several forms. Form A is at (0.25, 0.31, 0.31), with 4 Ti at 1.91 to 2.13 Å and 1 N at 1.35 Å. Form B, which is 0.01 eV lower, is at (0.06, 0.06, 0.25), with 3 Ti at 1.91 to 2.17 Å and 1 N at 1.34 Å. Form C, which is 1.06 eV higher, is at (0.13, 0.13, 0.37), with 3 Ti at 1.87 Å and 1 Nb at 1.97 Å. Halfway along, and roughly relaxed by the potential in the smaller cell, 2 hops whose saddles weren't reached lie at 0.08 eV and 0.57 eV. The search broke down there, so that is no result. One of their bands had its highest image at 52.99 eV when given up, which is no result either. The search was then repeated with PET-OMat as the potential. As the potential relaxes them, without DFT, the hops that it followed to a saddle cross the crystal in all three directions at 1.37 eV, which is at best an upper limit. That figure doesn't count as a value. Halfway along, and roughly relaxed by the potential in the smaller cell, 2 hops whose saddles weren't reached lie at 0.16 eV and 0.74 eV. The search broke down there, so that is no result. One of their bands had its highest image at 1.57 eV when given up, which is no result either. Every barrier, place, length and energy here, but the perfect crystal's, comes from structures that the learned potential relaxed and DFT didn't. Fixed settings of the search for hops, unless a run says otherwise: BFGS relaxes the defect's forms to 0.015 eV/Å or for 150 steps, whichever comes first. A band starts with 5 to 9 images between its ends, and has springs of 1 eV/Å² and the improved tangent. FIRE moves it to 0.3 eV/Å or for 25 steps, and then, with its top image climbing and looser limits for the others, to 0.04 eV/Å or for 80 steps. A band that passes a resting place is split there. A top image that hasn't settled is then moved on its own, by BFGS. A hop is given up if its ends relax to other places, if over 0.12 eV/Å is left on its top image, or if an atom jumps over 2.2 Å between images. In a larger cell BFGS relaxes each form and saddle to 0.01 eV/Å or for 110 steps, with a saddle kept from moving along its band. Any band still running 120 minutes into the search is stopped, and so is any relaxation at 180 minutes. Within one search, any second potential only recalculates the energies, with no atom moved, and its figures aren't given here."]}, "run_times": {"this_calculation": ["The learned potential PET-MAD, relaxations and nudged elastic bands for an interstitial's hops (65 atoms, at least 1 path, minima and saddles relaxed again with 257 atoms): 39 min on 16 vCPUs (Intel Xeon).", "The learned potential PET-OMat, relaxations and nudged elastic bands for an interstitial's hops (65 atoms, at least 5 paths, minima and saddles relaxed again with 257 atoms): 30 min on 16 vCPUs (Intel Xeon).", "Together these used 19 vCPU-hours."]}}